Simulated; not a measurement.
{"formula": "HgSn2Bi2", "space_group": "I4/mmm", "property": "relaxed structure and formation energy", "method": {"name": "r²SCAN+rVV10", "program": "dft", "known_error": "On layered crystals in our tests, it missed measured formation enthalpies by 0.08 eV per atom and volumes by 1.9% on average. Its competing phases and elements may have used any of our builds. Put on one zero, their energies agreed within 0.13 meV per atom in nine of ten, but about one magnetic run in fifty ended in another state."}, "notes": ["A learned potential took the relaxation's first steps, and DFT finished it. No distortion of lower symmetry was looked for, except any that an order of spins or orbitals brings, so the crystal may be unstable against one.", "The values with spin–orbit coupling rest on a further run, with no atom moved. All the others leave it out. In our tests on four compounds of Pb, formation energies lay 0.12 eV per atom below measured enthalpies on average without the coupling, and 0.03 below with it.", "The hull is built from a list of measured and predicted phases of these elements, in the same method. Most of those were relaxed by a learned potential and then loosely by DFT, which in a few left the potential's cell as it was.", "Without spin–orbit coupling, which lowers free atoms of Tl, Pb, Bi and Po, the cohesive energy is too high.", "The states at the Fermi level are averaged over about 0.1 eV.", "Our list of phases has no other structure of this formula, so none was compared."], "caution": "Some of these results are doubtful; see the notes after them.", "values": {"formation_energy_eV_per_atom": 0.166, "energy_above_hull_meV_per_atom": 166, "cohesive_energy_eV_per_atom": 2.39, "band_gap_eV": 0.0, "states_at_fermi_level_per_eV_per_atom": 0.34, "unenhanced_sommerfeld_coefficient_mJ_per_K2_per_mol_of_atoms": 0.8, "density_g_per_cm3": 8.14, "volume_Å3_per_atom": 34.94, "magnetic_order": "none", "formation_energy_with_spin_orbit_eV_per_atom": 0.195, "band_gap_with_spin_orbit_eV": 0.0, "states_at_fermi_level_with_spin_orbit_per_eV_per_atom": 0.35, "dimensions_of_bonding": 2, "is_polar": false, "nearest_neighbours_Å": {"Sn–Bi": 3.07, "Hg–Bi": 3.93}, "neighbours": {"Hg": "8 Bi at 3.93 Å", "Sn": "4 Bi at 3.07 Å and 4 Sn at 3.54 Å", "Bi": "4 Sn at 3.07 Å and 1 Bi at 3.41 Å"}, "lowest_mixture_of_other_formulas": [{"formula": "Bi", "share_of_atoms": 0.4}, {"formula": "Sn", "share_of_atoms": 0.4}, {"formula": "Hg", "share_of_atoms": 0.2}], "energy_above_that_mixture_meV_per_atom": 166}, "structure": {"cell": {"a": 5, "c": 13.978}, "sites": [["Hg", "2a", 0, 0, 0], ["Sn", "4d", 0, 0.5, 0.25], ["Bi", "4e", 0, 0, 0.3779]], "relaxed_in": "r²SCAN+rVV10", "before_relaxation": {"source": "a calculated one from the Alexandria database", "space_group": "I4/mmm", "cell": {"a": 5.058, "c": 14.184}, "sites": [["Hg", "2a", 0, 0, 0], ["Sn", "4d", 0, 0.5, 0.25], ["Bi", "4e", 0, 0, 0.3797]]}}, "notes_on_the_results": {"notes": ["In a separate calculation of its elastic constants at 0 K, a strain lowered the structure's energy, so it came out mechanically unstable. These values are for it undistorted.", "The strongest bonds, judged by their lengths, form layers and single Hg atoms, and the shortest contact between those is Bi–Bi at 3.41 Å. That joins two of one kind of part, and not parts of different kinds.", "The formation energy is relative to solid Hg, grey Sn and rhombohedral Bi.", "No moments survive from a start with parallel spins."]}, "run_times": {"relaxation_and_ground_state": ["The learned potential PET-MAD, first guess at the structure, which DFT may not use (5 atoms): 10 s on 4 vCPUs (AMD EPYC).", "r²SCAN+rVV10 single point, 3 runs (5 atoms): from 8 s (200 k-points, spin-polarised, light settings) to 10 s (200 k-points, light settings) on 4 vCPUs, summing to 27 s.", "r²SCAN+rVV10 relaxation, 2 runs (5 atoms): 11 s (512 k-points, 5 steps) and 24 s (243 k-points, 7 steps) on 4 vCPUs (AMD EPYC).", "r²SCAN+rVV10 single point with band energies (5 atoms, 243 k-points, bands at 128 k-points): 17 s on 4 vCPUs (AMD EPYC).", "r²SCAN+rVV10 single point with density of states (5 atoms, 147 k-points, 1,176-point k-mesh for the density of states): 12 s on 4 vCPUs (AMD EPYC).", "r²SCAN+rVV10+SOC single point with density of states (5 atoms, 147 k-points, 1,176-point k-mesh for the density of states): 3 s on one H100 GPU.", "Together these used 6.7 vCPU-minutes and 3 s of an H100."]}}